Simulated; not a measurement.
{"formula": "Rb2CeCoO4", "space_group": "I-4", "property": "relaxed structure and formation energy", "method": {"name": "r²SCAN+U (U = 1 eV on Ce and 2.3 eV on Co)", "program": "dft", "known_error": "On oxides and halides of Ce and uranium in our tests, it missed measured formation enthalpies by 0.04 eV per atom on average."}, "notes": ["A learned potential took the relaxation's first steps, and DFT finished it. No distortion of lower symmetry was looked for, except any that an order of spins or orbitals brings, so the crystal may be unstable against one.", "The hull is built from a list of measured and predicted phases of these elements, in the same method. Most of those were relaxed by a learned potential and then loosely by DFT, which in a few left the potential's cell as it was.", "The energies of the metals with a U, and of O₂, F₂ and Cl₂, each have a shift that is fitted to measured formation enthalpies.", "A label such as Rb1 counts that element's sites, in the structure's order.", "The formation energy is relative to bcc Rb, Ce's fitted energy, Co's fitted energy and O₂'s fitted energy.", "Our list of phases has no other structure of this formula, so none was compared.", "Its gap is called direct or indirect in the zone of the magnetic cell, which is twice as large as the crystal's primitive cell and folds its bands.", "In our tests on oxides, the gap in r²SCAN with a U missed measured ones by 0.5 eV on average, and was about as often too wide as too narrow.", "r²SCAN+U can choose the wrong magnetic order, or give one to a crystal that really has none."], "caution": "Some of these results are doubtful; see the notes after them.", "structure": {"cell": {"a": 6.207, "c": 7.906}, "sites": [["Rb", "2a", 0, 0, 0], ["Rb", "2c", 0, 0.5, 0.25], ["Ce", "2b", 0, 0, 0.5], ["Co", "2d", 0, 0.5, 0.75], ["O", "8g", 0.1446, 0.256, 0.6359]], "relaxed_in": "r²SCAN+U (U = 1 eV on Ce and 2.3 eV on Co)", "before_relaxation": {"source": "a calculated one from the Alexandria database", "space_group": "I-4", "cell": {"a": 6.215, "c": 8.296}, "sites": [["Rb", "2a", 0, 0, 0], ["Rb", "2c", 0, 0.5, 0.25], ["Ce", "2b", 0, 0, 0.5], ["Co", "2d", 0, 0.5, 0.75], ["O", "8g", 0.1397, 0.2572, 0.6334]]}}, "values": {"formation_energy_eV_per_atom": -2.169, "energy_above_hull_meV_per_atom": 99, "band_gap_eV": 1.6, "gap_is_direct": true, "least_direct_gap_eV": 1.6, "density_g_per_cm3": 4.73, "volume_Å3_per_atom": 19.04, "magnetic_order": "antiferromagnetic", "kind_of_order_is_decided_in_this_method": true, "net_moment_μB_per_formula_unit": 0.0, "dimensions_of_bonding": 3, "is_polar": false, "nearest_neighbours_Å": {"Co–O": 1.98, "Ce–O": 2.12, "Rb–O": 2.86}, "neighbours": {"Rb1": "8 O (4 at 2.88 and 4 at 3.41 Å)", "Rb2": "8 O (4 at 2.86 and 4 at 3.52 Å)", "Ce": "4 O at 2.12 Å [CeO₄ tetrahedron, angles 105 to 119°]", "Co": "4 O at 1.98 Å [CoO₄ tetrahedron, angles 102 to 126°]", "O": "1 Co at 1.98 Å, 1 Ce at 2.12 Å and 4 Rb (2 at 2.86 to 2.88 and 2 at 3.41 to 3.52 Å)"}, "shortest_distances_of_other_pairs_Å": {"Rb–Rb": 3.68, "Rb–Ce": 3.68, "Rb–Co": 3.68, "Ce–Co": 3.68}, "lowest_mixture_of_other_formulas": [{"formula": "Rb2CeO3", "space_group": "C2/m", "share_of_atoms": 0.75, "formation_energy_eV_per_atom": -2.612, "structure_is_from": "the Materials Project"}, {"formula": "CoO", "space_group": "P6_3mc", "share_of_atoms": 0.25, "formation_energy_eV_per_atom": -1.233, "structure_is_from": "the Materials Project"}], "energy_above_that_mixture_meV_per_atom": 99}, "notes_on_the_results": {"notes": ["Through its 4 O, Ce shares corners with 4 Co. Through its 4 O, Co shares corners with 4 Ce. That count leaves out Rb.", "The CoO in the mixture lies 4 meV per atom below its usual form, which is in space group Fm-3m (COD 1533087).", "Occupations of the f and d shells' natural orbitals, out of 1 for each spin, with U = 1 eV on Ce and 2.3 eV on Co: Ce, 0.11, 0.09, 0.08, 0.06, 0.03 × 3 in both spins; Co, majority 0.99 × 4, 0.98 and minority 0.98 × 2, 0.14, 0.09 × 2.", "The electrons with a U may settle in several states, and this is the lowest that a search found in this cell."]}, "run_times": {"relaxation_and_ground_state": ["The learned potential PET-OMat, first guess at the structure, which DFT may not use (8 atoms): 15 s on 4 vCPUs (Intel Xeon).", "r²SCAN+U single point, 10 runs: from 18 s (8 atoms, 4×4×4 k-mesh, light settings) to 1.7 min (8 atoms, 288 k-points, spin-polarised) on 4 vCPUs (Intel Xeon), summing to 7.3 min.", "r²SCAN+U single point, 2 runs (16 atoms, spin-polarised): 30 s (32 k-points, light settings) and 57 s (144 k-points) on 16 vCPUs (Intel Xeon).", "r²SCAN+U search for the lowest filling of the orbitals, 2 runs (spin-polarised, light settings): 16 s (8 atoms, 16 k-points) and 26 s (16 atoms, 8 k-points) on 4 vCPUs (Intel Xeon).", "r²SCAN+U relaxation (8 atoms, 4×4×4 k-mesh, spin-polarised, 7 steps): 2.7 min on 4 vCPUs (Intel Xeon).", "r²SCAN+U single point with band energies, 3 runs (16 atoms, 144 k-points, spin-polarised): from 15 s (bands at 11 k-points) to 53 s (bands at 54 k-points) on 16 vCPUs, summing to 1.7 min.", "Together these used 94 vCPU-minutes."]}}